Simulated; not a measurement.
{"material": "A free film of cubic P-43m (the rhombohedral R3m phase before any strain) ZrO2 with (111) faces, 5 layers of cations thick, at its crystal's own lattice, with 2 × (O replaced by 2 F) on each face of the cell", "series": ["A free film of cubic P-43m (the rhombohedral R3m phase before any strain) ZrO2 with (111) faces, 5 layers of cations thick, at its crystal's own lattice, with both faces ended alike. What changes is the ending.", "A free film of ZrO2 with faces that come from the fluorite cube's {111}, 5 layers of cations thick, at its crystal's own lattice, with 2 × (O replaced by 2 F) on each face of the cell. What changes is the phase and its face.", "A free film of a compound in the phase cubic P-43m (the rhombohedral R3m phase before any strain) with (111) faces, 5 layers of cations thick, at its crystal's own lattice, with 2 × (O replaced by 2 F) on each face of the cell. What changes is the compound."], "method": "Plane-wave PAW DFT in VASP 6.6.1, with static nuclei and a 600 eV cutoff, on a neutral periodic film of Zr20O36F8 with 14 Å of vacuum and a dipole correction. It was cut from the crystal's r²SCAN+rVV10 structure (indexed on a cell of 5.104, 5.104 and 5.104 Å at 90.0°, 90.0° and 90.0°), with a face of 7.218 × 7.218 Å at 60.0°. Energies are on a 1×2 k-mesh that is shifted off Γ. Levels are on a 2×2 one with Γ, which can miss a band's edge, and so are HSE06's energies, as differences from r²SCAN+rVV10's. One-shot HSE06 is HSE06's energy and levels on r²SCAN+rVV10's orbitals, without self-consistency. There is no vibrational energy, substrate or electrode. The learned potential PET-MAD, with an electrostatic term of ours, relaxed 1038 arrangements of a face on 1 cut of the crystal, with the inside held, and then 80 whole films. It also relaxed 1 start made from the forms that like films take at another thickness or strain, in a smaller cell or in a like compound. With steps from PET-MAD, r²SCAN+rVV10 relaxed 3 structures, and this is the lowest. The others ended +0.00 and +0.64 eV from it. One that only DFT keeps may have little or no barrier against leaving its phase. No larger cell was searched, and no other phase unless this film or a like one fell into it. Every atom was free, with no symmetry. The other functionals' values are single points on that structure and on its crystal's. By our own marks, a film keeps its phase if at most a twentieth of its middle layers' bonds break, as few are new, and as vectors they lie within 0.11 Å of the crystal's on average. A bond that moves by over 1.2 Å counts as broken.", "known_errors": ["We have no measured energy for this sort of ending.", "The crystals' ionisation energies in HSE06, one-shot or self-consistent, against 9 from photoemission on oxides and GaN: 7% off on average (our mark is 10%), and 3 are too large in size; the changes between them are 71% off (mark 50%), and 24 of 27 go the right way. This missed our marks.", "A search with twice the effort, from another seed, found a lower form, by over 0.02 J/m², in 3 of 34 films with an ending or moved ions that keep their phase. The largest gain was 0.09 J/m², or 8% of their mean surface energy.", "The records give the forms so found, but a film with no such start may have missed as much.", "In PBEsol, Quantum ESPRESSO's energies for each area differ from VASP's by 1.1% on average, in 82 of our bare films.", "On average over the 319 of our bare ZrO2 films that had both, one-shot HSE06 differs from self-consistent HSE06 by 0.2% in the energy for each area, +0.05 eV (+0.6%) in the ionisation energy and +0.12 eV (+2.4%) in the gap."], "doubts": ["Some of these results are doubtful; see the notes after them."], "thickness_at_the_crystal's_density_nm": 1.47, "r²SCAN+rVV10_phase": "Of the 64 bonds that its middle has as cut, it has broken 0, and it has made 0 new. As vectors they lie 0.26 Å from the crystal's. The coordination there is 6.3. So it has left its phase, as it was cut. Of the compound's crystals that we calculated, each turned and strained to fit, the nearest to its middle is tetragonal (P4₂/nmc), with the atoms a root-mean-square 0.06 Å off, and the next is cubic P-43m (the rhombohedral R3m phase before any strain), at 0.19 Å.", "energies": {"about": "The film's energy over that of its crystal and the gases, for the area of its two faces, so it's their mean. The cell takes up 8 HF and gives off 4 H2O, as free molecules at 0 K.", "excess_energy_J_per_m2": {"r²SCAN+rVV10": -0.255, "r²SCAN": -0.48, "PBEsol": -0.333, "LDA": -0.2, "one-shot HSE06": -0.45}, "the_compound's_usual_phase": "monoclinic (P2₁/c)", "the_film's_energy_over_that_phase's_crystal_and_the_gases_meV_per_cation": {"r²SCAN+rVV10": 16.6, "r²SCAN": -22.9, "PBEsol": 6.4, "LDA": 8.7, "one-shot HSE06": -0.1}, "its_own_crystal's_part_of_that_meV_per_cation": {"r²SCAN+rVV10": 88.4, "r²SCAN": 112.2, "PBEsol": 100.1, "LDA": 65.1, "one-shot HSE06": 126.6}, "coverage": "4.43 × (O replaced by 2 F) per nm²", "energy_of_the_change_from_the_bare_film_eV": {"for": "each (O replaced by 2 F)", "r²SCAN+rVV10": -2.32, "r²SCAN": -2.314, "PBEsol": -2.064, "LDA": -2.206, "one-shot HSE06": -2.163, "methods_agree_on_the_sign": "yes"}}, "r²SCAN+rVV10_stress": {"about": "The film's stress beyond its crystal's, as the mean of its two faces. It's positive where a face would shrink, and x is along the cell's first axis.", "excess_stress_N_per_m": {"xx": 2.18, "yy": 1.83, "xy": 0.0}}, "levels_eV": {"the_top's_vacuum_over_the_bottom's": {"r²SCAN+rVV10": 0.0, "r²SCAN": 0.0, "PBEsol": 0.0, "LDA": 0.0}, "about_the_edges": "Against the vacuum beside each face. The film's own edges are its last filled and first empty levels, wherever in the film they lie.", "the_film's_own_edges": {"r²SCAN+rVV10": {"top": {"ionisation_energy": 9.19, "electron_affinity": 4.42}, "bottom": {"ionisation_energy": 9.19, "electron_affinity": 4.42}, "gap": 4.78}, "one-shot HSE06": {"top": {"ionisation_energy": 9.93, "electron_affinity": 3.93}, "bottom": {"ionisation_energy": 9.93, "electron_affinity": 3.93}, "gap": 6.0}}}, "r²SCAN+rVV10_structure": {"about": "Coordinations are Hoppe's effective ones, with their weighted bond lengths. An anion's charge is Bader's, with its hydrogens'. A face's anions are those down to 1.2 Å under its outer layer of cations.", "space_group_within_0.05_A": "P2_1/m", "its_cut_leaves_two_like_faces": false, "the_crystal": {"coordination": 7.2, "bond_A": 2.178, "bader_charge_e": 2.7, "anions": ["8 O on 4 cations at 2.22 Å, -1.35 e"]}, "layers_of_cations_from_the_top": {"coordination": [5.4, 6.2, 6.3, 6.2, 5.4], "bond_A": [2.086, 2.139, 2.144, 2.139, 2.086], "bader_charge_e": [2.7, 2.68, 2.68, 2.68, 2.7]}, "spacings_between_them_A": [3.063, 3.016, 3.016, 3.063], "their_changes_from_the_crystal's_percent": [4.0, 2.4, 2.3, 3.9], "each_face's_anions_and_any_foreign_ones_inside": {"top": ["2 F on 1 cation at 1.89 Å, -0.66 e", "2 F on 3 cations at 2.33 Å, -0.78 e", "4 O on 3 cations at 2.13 Å, -1.32 e", "2 O on 4 cations at 2.27 Å, -1.35 e"], "bottom": ["2 F on 1 cation at 1.89 Å, -0.66 e", "2 F on 3 cations at 2.33 Å, -0.78 e", "4 O on 3 cations at 2.13 Å, -1.32 e", "2 O on 4 cations at 2.27 Å, -1.35 e"]}, "cell_A": [[7.218, 0.0, 0.0], [3.609, 6.251, 0.0], [0.0, 0.0, 30.3]], "fractional_positions": {"F": "0.9877 0.5257 0.7683; 0.4877 0.5257 0.7683; 0.6163 0.7686 0.7306; 0.1163 0.7686 0.7306; 0.7190 0.0631 0.2694; 0.2190 0.0631 0.2694; 0.3475 0.3059 0.2317; 0.8474 0.3059 0.2317", "O": "0.1638 0.1745 0.7161; 0.6638 0.1745 0.7161; 0.7938 0.4144 0.6823; 0.2937 0.4144 0.6823; 0.3391 0.8231 0.6701; 0.8391 0.8231 0.6701; 0.9686 0.0643 0.6295; 0.4686 0.0643 0.6295; 0.5076 0.4865 0.6171; 0.0076 0.4865 0.6171; 0.1410 0.7196 0.5805; 0.6410 0.7196 0.5805; 0.1809 0.1399 0.5695; 0.6809 0.1399 0.5695; 0.3129 0.3757 0.5298; 0.8129 0.3757 0.5298; 0.8510 0.7997 0.5189; 0.3510 0.7997 0.5189; 0.4849 0.0321 0.4811; 0.9849 0.0321 0.4811; 0.5227 0.4560 0.4701; 0.0227 0.4560 0.4701; 0.6548 0.6919 0.4305; 0.1548 0.6918 0.4305; 0.1949 0.1121 0.4194; 0.6949 0.1121 0.4194; 0.8284 0.3452 0.3829; 0.3284 0.3452 0.3829; 0.3670 0.7674 0.3705; 0.8670 0.7674 0.3705; 0.9962 0.0086 0.3299; 0.4962 0.0086 0.3299; 0.5425 0.4173 0.3177; 0.0425 0.4173 0.3177; 0.1727 0.6571 0.2839; 0.6727 0.6571 0.2839", "Zr": "0.9863 0.5293 0.7060; 0.4863 0.5293 0.7060; 0.9741 0.0541 0.6953; 0.4741 0.0541 0.6953; 0.3289 0.8438 0.6022; 0.8289 0.8437 0.6022; 0.3203 0.3610 0.5969; 0.8203 0.3610 0.5969; 0.6714 0.1591 0.5020; 0.1714 0.1591 0.5020; 0.6646 0.6727 0.4980; 0.1646 0.6727 0.4980; 0.0156 0.4707 0.4031; 0.5156 0.4707 0.4031; 0.0069 0.9880 0.3978; 0.5069 0.9880 0.3978; 0.3627 0.7775 0.3047; 0.8627 0.7775 0.3047; 0.3500 0.3024 0.2940; 0.8500 0.3024 0.2940"}}, "notes_on_the_results": {"doubts": ["This film has left the phase that it was cut from, so its values are those of what it became, and its energy for each area isn't that phase's surface energy. ", "The bare film keeps this phase only while its symmetry is held, and the ending's energy counts from that held film."]}, "run_times": ["a crystal's r²SCAN+rVV10 relaxation in VASP, with steps from PET-MAD, 2 runs (12 atoms): 330 to 446 s each on 8 vCPUs (Intel Xeon).", "a search of the faces with the learned potential PET-MAD, 5 runs (60 to 64 atoms): 403 to 794 s each on 16 vCPUs (AMD EPYC, Intel Xeon).", "a film's r²SCAN+rVV10 relaxation in VASP, with steps from PET-MAD, 7 runs (60 to 64 atoms): 606 to 2,211 s each on 16 vCPUs (AMD EPYC, Intel Xeon).", "relaxations with the learned potential PET-MAD, 3 runs (60 to 64 atoms): 52 to 93 s each on 8 vCPUs (AMD EPYC, Intel Xeon).", "a film's single points in VASP, in r²SCAN+rVV10, r²SCAN, PBEsol and the LDA, with Bader's charges by critic2, 2 runs (60 to 64 atoms): 1,193 to 1,476 s each on 16 vCPUs (AMD EPYC).", "a film's one-shot HSE06 single point in VASP, after one in r²SCAN+rVV10, 2 runs (60 to 64 atoms): 1,900 to 2,111 s each on 16 vCPUs (Intel Xeon).", "a crystal's single points in VASP, in r²SCAN+rVV10, r²SCAN, PBEsol and the LDA, with Bader's charges by critic2 (12 atoms): 207 s on 8 vCPUs (AMD EPYC).", "a crystal's one-shot HSE06 single point in VASP, after one in r²SCAN+rVV10, 3 runs (12 atoms): 183 to 274 s each on 8 vCPUs (AMD EPYC).", "a crystal's single points in VASP, in r²SCAN+rVV10, r²SCAN, PBEsol and the LDA, with Bader's charges by critic2, 2 runs (12 atoms): 179 to 196 s each on 16 vCPUs (AMD EPYC).", "a crystal's r²SCAN+rVV10 relaxation in VASP, with steps from PET-MAD, 10 runs (12 to 24 atoms): 274 to 1,537 s each on 16 vCPUs (AMD EPYC, Intel Xeon).", "a molecule's r²SCAN+rVV10 relaxation in VASP, and its single points in the other functionals, 2 runs (2 to 3 atoms): 457 to 496 s each on 16 vCPUs (AMD EPYC)."]}